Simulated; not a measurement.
{"material": "amorphous SiO₂/largely crystalline HfO₂ with an oxide layer of 75% Ti and 25% Tb", "family": "dipole layers between amorphous silica and largely crystalline hafnia", "design": {"dopant": "Tb", "codopant": "Ti", "share": 75}, "added_cations_1e14_per_cm2": {"Tb": 1.81, "Ti": 5.44}, "method": "Learned potentials made this structure. NEP89 quenched the two films, and PET-MAD relaxed them, and then, with every mass set to 25 u, melted the middle of the stack at 5000 K, held it at 3200 K for 4.5 ps, cooled it to 1400 K in 9 ps and then to 100 K, and relaxed it. r²SCAN in our DFT code at 500 eV (PAW, Γ point, dipole correction) then relaxed it for up to 12 steps, towards 0.12 eV/Å. Atoms tagged 0 stayed where the potentials put them, and those tagged 2 moved as one body. The undoped stacks' and crystalline oxides' values were calculated beforehand in our DFT code, with the same PAW files. A threshold shift is the vacuum step of a blank, which is the same stack with a layer of HfO₂, less this stack's. The learned potential is poor for open 4f shells, so it melted Y in place of Tb, and only the DFT relaxation tells the two apart. There Tb is trivalent, with its 4f electrons held in the core, so their levels are left out of the gap.", "check_against_measurements": "This method missed its check: for six elements, differences between mean shifts were 0.32 V off, where 0.25 was allowed and predicting no change gives 0.44. That supports a large change's direction, and not its size. The other quantities are unchecked. No measured shift was compared for Tb. Measured with Ti alone, in other stacks: about +0.25 V for 1 nm of its oxide (Maeng et al., Applied Physics Letters 96, 082905, 2010).", "limits": "There is no silicon channel, gate metal or fixed charge, and the layer was put at the interface by hand. The potentials have no explicit long-range electrostatics. PET-MAD's energies favour large dipoles more than r²SCAN's do, so it probably exaggerates differences between layers. The slab's free faces can set its gap. The melt's height is fixed by an assumed volume for each oxide, which the added thickness mostly repeats.", "note": "This is one small glass. Its step scatters from glass to glass by 0.6 to 1.2 V, depending on the layer, so only the mean of many is a prediction. A state's shares are as our DFT code divides it among the atoms, and another division would give other shares.", "caution": "Some of these results are doubtful; see the notes after them.", "zero_of_the_shifts": "The blank only adds HfO₂ to HfO₂, which should shift nothing, yet its vacuum step lies 0.26 ± 0.05 V from that of the stack with no layer, for an unknown cause. So the zero of these shifts is unsure by about that much, and those from the blank were mostly more negative than the measured ones. This layer's mean shift is negative from the blank and positive from the stack with no layer, so the calculation doesn't show which way it moves a threshold.", "threshold_shift_of_all_cells_V": {"mean": -0.127, "standard_error": 0.06, "cells": 128, "mean_from_the_stack_with_no_layer": 0.138}, "r2SCAN": {"vacuum_step_hafnia_less_silica_eV": -1.049, "slab_gap_eV": 3.237, "highest_filled_state_shares": {"O": 0.96, "Si": 0.0, "Hf": 0.04, "Ti": 0.0, "Tb": 0.0}, "lowest_empty_state_shares": {"O": 0.24, "Si": 0.0, "Hf": 0.02, "Ti": 0.72, "Tb": 0.01}, "threshold_shift_V": 0.281, "largest_force_left_eV_per_angstrom": 0.613, "dopants": {"Tb": {"effective_coordination_number": 5.21, "oxygen_bond_angstrom": 2.291, "share_of_its_oxygens_on_Si": 0.36, "share_of_its_oxygens_on_Hf": 0.36}, "Ti": {"effective_coordination_number": 4.21, "oxygen_bond_angstrom": 1.86, "share_of_its_oxygens_on_Si": 0.38, "share_of_its_oxygens_on_Hf": 0.33}}, "Si_O_Si_bridges": 42, "oxygens_on_one_Si": 12, "O_O_bonds": 0}, "structure_from_the_learned_potentials": {"cell_angstrom": [10.5, 10.5, 29.0], "elements": "O Si Si O O Si Si O O Si O O O O O O Si Si O O O O O Si O O O O O Si O O Si Si Si O O O O O Si O Si O O Si O Si O O O O O O Si Si Si O Si O Si O O O O O Si Si Si O O O O O Hf O O O O O Hf O Hf O Hf O O O O Hf O O O O O Hf O Hf Hf O Hf O O Hf Hf O O O O Hf O O Hf O O Hf Hf O Hf Hf O Hf Hf O O O Hf O O O O Hf O Hf O O Hf Hf O O O O O O O O Ti Ti O Tb Ti O O O O O O Tb O Ti O O Ti O Ti O O", "tags": "10001001011011011111001100001111101001110010110010011001110010110010011122221221212122121122222112222121121211221221121211111121211221122211111111111111111111111111111", "positions_angstrom": [[9.945, 3.482, 9.706], [0.858, 0.258, 6.542], [0.683, 7.931, 6.194], [0.767, 7.976, 7.825], [3.128, 4.918, 20.095], [5.648, 7.048, 6.449], [1.409, 3.101, 6.607], [9.788, 8.792, 12.854], [6.904, 7.275, 5.397], [2.858, 1.719, 11.44], [9.598, 2.141, 12.489], [8.52, 2.298, 8.07], [4.705, 8.026, 16.215], [5.859, 0.319, 11.762], [2.857, 6.079, 7.914], [3.667, 0.743, 10.366], [10.486, 8.172, 11.561], [8.215, 2.829, 12.039], [0.818, 2.748, 14.291], [10.428, 9.2, 10.217], [10.346, 3.455, 6.349], [1.143, 9.414, 5.66], [0.666, 3.145, 18.585], [0.392, 1.577, 13.234], [4.306, 6.373, 5.793], [8.108, 4.556, 6.848], [7.948, 8.412, 7.481], [8.141, 2.042, 5.597], [0.038, 0.326, 14.216], [8.308, 3.049, 9.447], [6.959, 6.515, 11.484], [2.151, 8.13, 9.588], [3.109, 7.746, 11.65], [8.178, 8.204, 5.861], [4.936, 10.165, 10.598], [1.36, 10.481, 8.065], [1.685, 6.778, 5.666], [2.089, 2.967, 10.688], [5.949, 9.704, 9.371], [0.262, 1.739, 16.582], [8.206, 0.493, 6.15], [6.148, 6.028, 7.597], [9.622, 9.469, 14.313], [6.993, 0.261, 7.245], [8.02, 9.713, 14.374], [10.351, 2.969, 15.611], [1.627, 2.932, 8.194], [8.802, 3.104, 6.673], [1.58, 1.064, 12.256], [5.395, 8.51, 7.178], [6.852, 3.969, 9.099], [8.414, 4.423, 11.633], [3.401, 6.391, 10.719], [9.749, 0.4, 6.664], [2.838, 5.842, 6.32], [1.076, 3.654, 9.58], [8.331, 5.945, 10.911], [8.352, 5.942, 9.244], [6.639, 9.308, 7.914], [1.596, 1.596, 5.974], [1.509, 5.364, 16.396], [2.412, 4.269, 6.034], [4.161, 8.882, 11.21], [7.882, 2.08, 10.628], [9.667, 7.594, 5.671], [8.064, 9.692, 5.156], [2.381, 6.469, 9.4], [0.899, 9.18, 8.916], [7.376, 5.182, 8.166], [9.689, 6.802, 11.238], [0.052, 4.524, 16.186], [1.288, 5.282, 9.67], [4.54, 6.598, 22.033], [4.21, 8.347, 23.844], [3.061, 10.098, 23.418], [7.019, 4.848, 23.798], [8.388, 4.875, 19.886], [9.463, 8.351, 23.841], [7.062, 10.101, 21.838], [8.772, 2.78, 15.309], [0.398, 1.348, 22.312], [3.232, 8.425, 19.96], [5.654, 4.847, 22.32], [8.449, 10.5, 17.887], [3.064, 3.098, 23.416], [1.767, 4.853, 23.794], [0.508, 10.045, 18.075], [7.067, 6.592, 21.836], [6.288, 7.138, 14.446], [7.198, 10.255, 19.65], [4.538, 3.098, 22.025], [4.536, 10.101, 22.034], [9.789, 6.602, 22.028], [1.765, 1.348, 23.784], [9.462, 4.853, 23.844], [1.884, 9.96, 19.682], [3.199, 9.955, 17.911], [8.318, 6.598, 23.421], [5.652, 1.35, 22.323], [9.46, 1.344, 23.84], [8.316, 3.099, 23.426], [5.87, 1.432, 20.137], [1.812, 3.102, 21.832], [2.194, 3.074, 19.804], [4.623, 4.973, 18.64], [7.068, 3.099, 21.84], [3.118, 1.218, 19.721], [9.788, 3.102, 22.036], [0.634, 1.189, 20.184], [9.932, 1.391, 18.519], [9.782, 10.098, 22.023], [7.021, 8.348, 23.79], [9.919, 4.827, 18.534], [1.812, 10.095, 21.831], [1.816, 6.598, 21.832], [7.273, 3.088, 19.712], [7.52, 6.772, 19.738], [4.207, 1.353, 23.844], [4.606, 8.422, 18.454], [3.064, 6.597, 23.419], [5.769, 10.17, 18.189], [4.502, 1.333, 18.209], [2.019, 6.641, 19.737], [5.9, 4.77, 20.167], [0.719, 8.258, 20.147], [3.555, 6.649, 18.295], [0.403, 4.852, 22.317], [9.032, 6.68, 18.17], [1.769, 8.35, 23.788], [1.932, 6.615, 15.474], [10.069, 8.78, 15.702], [8.316, 10.097, 23.42], [7.018, 1.352, 23.799], [9.267, 8.678, 17.59], [5.935, 8.36, 20.13], [4.209, 4.844, 23.839], [0.402, 8.352, 22.313], [5.65, 8.349, 22.32], [8.412, 8.589, 19.593], [8.441, 1.423, 19.968], [6.145, 6.63, 18.228], [6.17, 2.918, 17.983], [7.395, 8.223, 16.538], [3.695, 3.231, 18.42], [3.975, 2.005, 12.608], [6.945, 2.576, 12.977], [4.216, 3.613, 15.571], [6.388, 6.44, 16.308], [4.375, 4.377, 14.012], [5.444, 5.864, 12.831], [5.581, 1.314, 13.252], [8.682, 3.136, 17.997], [0.556, 5.081, 20.216], [3.743, 7.278, 13.127], [5.482, 10.368, 14.432], [7.546, 5.1, 16.12], [1.537, 7.958, 12.013], [1.932, 0.281, 16.225], [1.136, 5.951, 17.884], [3.28, 7.752, 14.97], [5.947, 2.651, 15.372], [2.532, 9.264, 14.818], [6.516, 8.957, 15.028], [2.553, 4.185, 16.202], [7.317, 3.27, 16.355], [5.017, 5.071, 16.531], [3.655, 1.67, 16.348]]}, "structure_after_r2SCAN": {"cell_angstrom": [10.5, 10.5, 29.0], "elements": "O Si Si O O Si Si O O Si O O O O O O Si Si O O O O O Si O O O O O Si O O Si Si Si O O O O O Si O Si O O Si O Si O O O O O O Si Si Si O Si O Si O O O O O Si Si Si O O O O O Hf O O O O O Hf O Hf O Hf O O O O Hf O O O O O Hf O Hf Hf O Hf O O Hf Hf O O O O Hf O O Hf O O Hf Hf O Hf Hf O Hf Hf O O O Hf O O O O Hf O Hf O O Hf Hf O O O O O O O O Ti Ti O Tb Ti O O O O O O Tb O Ti O O Ti O Ti O O", "tags": "10001001011011011111001100001111101001110010110010011001110010110010011122221221212122121122222112222121121211221221121211111121211221122211111111111111111111111111111", "positions_angstrom": [[9.945, 3.573, 9.638], [0.858, 0.258, 6.542], [0.683, 7.931, 6.194], [0.767, 7.976, 7.825], [3.014, 5.92, 19.701], [5.648, 7.048, 6.449], [1.409, 3.101, 6.607], [10.085, 9.076, 12.983], [6.904, 7.275, 5.397], [3.03, 1.974, 11.295], [9.818, 2.359, 12.32], [8.52, 2.298, 8.07], [4.892, 8.984, 16.026], [5.904, 0.318, 11.732], [2.857, 6.079, 7.914], [3.807, 0.952, 10.25], [10.598, 8.33, 11.65], [8.396, 3.05, 12.021], [1.057, 3.226, 14.01], [10.513, 9.306, 10.269], [10.346, 3.455, 6.349], [1.143, 9.414, 5.66], [0.796, 4.186, 18.387], [0.636, 1.922, 13.098], [4.306, 6.373, 5.793], [8.108, 4.556, 6.848], [7.948, 8.412, 7.481], [8.141, 2.042, 5.597], [0.285, 0.784, 14.219], [8.329, 3.098, 9.421], [6.97, 6.637, 11.576], [2.151, 8.188, 9.526], [3.239, 7.805, 11.647], [8.178, 8.204, 5.861], [4.96, 10.272, 10.529], [1.36, 10.481, 8.065], [1.685, 6.778, 5.666], [2.14, 3.159, 10.608], [5.993, 9.73, 9.361], [0.457, 2.679, 16.379], [8.206, 0.493, 6.15], [6.148, 6.028, 7.597], [9.824, 9.936, 14.344], [6.993, 0.261, 7.245], [8.254, 10.346, 14.231], [10.627, 3.785, 15.256], [1.627, 2.932, 8.194], [8.802, 3.104, 6.673], [1.832, 1.304, 12.213], [5.395, 8.51, 7.178], [6.852, 3.969, 9.099], [8.56, 4.632, 11.657], [3.427, 6.478, 10.677], [9.749, 0.4, 6.664], [2.838, 5.842, 6.32], [1.076, 3.768, 9.523], [8.339, 6.119, 10.94], [8.294, 6.007, 9.275], [6.639, 9.308, 7.914], [1.596, 1.596, 5.974], [1.712, 6.3, 16.245], [2.412, 4.269, 6.034], [4.065, 9.051, 11.048], [7.94, 2.229, 10.681], [9.667, 7.594, 5.671], [8.064, 9.692, 5.156], [2.388, 6.55, 9.391], [0.899, 9.18, 8.916], [7.376, 5.182, 8.166], [9.634, 7.057, 11.323], [0.529, 5.326, 15.643], [1.243, 5.396, 9.629], [4.45, 7.603, 21.751], [4.12, 9.352, 23.562], [2.971, 11.103, 23.136], [6.928, 5.853, 23.516], [8.318, 5.768, 19.658], [9.373, 9.356, 23.559], [6.971, 11.106, 21.556], [9.026, 3.72, 15.001], [0.307, 2.353, 22.03], [3.184, 9.376, 19.759], [5.564, 5.852, 22.038], [8.714, 11.328, 17.818], [2.974, 4.102, 23.134], [1.676, 5.858, 23.512], [0.766, 11.091, 17.783], [6.977, 7.597, 21.554], [6.602, 7.893, 14.432], [7.302, 11.209, 19.431], [4.447, 4.103, 21.743], [4.446, 11.105, 21.752], [9.698, 7.606, 21.746], [1.675, 2.353, 23.502], [9.372, 5.858, 23.562], [1.996, 10.972, 19.429], [3.367, 10.93, 17.67], [8.227, 7.603, 23.139], [5.562, 2.355, 22.041], [9.37, 2.349, 23.558], [8.225, 4.104, 23.144], [5.877, 2.378, 19.87], [1.722, 4.107, 21.55], [2.328, 3.984, 19.571], [4.487, 6.041, 18.239], [6.977, 4.103, 21.558], [3.196, 2.115, 19.528], [9.698, 4.107, 21.754], [0.678, 2.186, 19.925], [10.03, 2.389, 18.274], [9.692, 11.103, 21.741], [6.931, 9.352, 23.508], [9.883, 5.789, 18.338], [1.722, 11.1, 21.549], [1.726, 7.602, 21.55], [7.214, 4.02, 19.399], [7.465, 7.696, 19.547], [4.116, 2.357, 23.562], [4.668, 9.383, 18.226], [2.974, 7.602, 23.137], [5.93, 11.065, 17.953], [4.66, 2.194, 18.011], [1.945, 7.642, 19.434], [5.801, 5.723, 19.808], [0.558, 9.27, 19.598], [3.436, 7.754, 17.967], [0.313, 5.857, 22.035], [8.997, 7.627, 18.101], [1.678, 9.355, 23.506], [2.161, 7.48, 15.261], [10.185, 9.373, 15.811], [8.225, 11.102, 23.138], [6.928, 2.357, 23.517], [9.684, 9.563, 17.815], [5.891, 9.339, 19.909], [4.118, 5.849, 23.557], [0.311, 9.356, 22.031], [5.56, 9.354, 22.038], [8.393, 9.502, 19.561], [8.465, 2.443, 19.731], [6.073, 7.604, 18.073], [6.418, 3.484, 17.512], [7.487, 9.13, 16.517], [4.04, 4.085, 18.422], [4.194, 2.434, 12.332], [7.168, 2.79, 13.006], [4.279, 4.423, 15.523], [6.73, 7.33, 16.278], [3.867, 4.964, 13.969], [5.795, 6.094, 13.284], [5.738, 1.632, 12.972], [8.809, 4.061, 17.769], [0.436, 6.195, 19.974], [4.054, 7.589, 13.074], [5.646, 11.219, 14.507], [7.927, 5.982, 16.206], [1.651, 7.968, 12.011], [2.085, 1.118, 15.928], [1.014, 6.968, 17.567], [3.563, 8.534, 14.776], [6.167, 4.231, 14.894], [2.808, 10.043, 14.556], [6.715, 9.741, 15.006], [2.937, 5.352, 16.624], [7.57, 4.189, 16.076], [5.256, 6.147, 16.242], [3.806, 2.638, 16.099]]}, "notes_on_the_results": {"known_limit": "Where our DFT code holds a lanthanide's 4f shell in the core, it uses pslibrary's PAW files with an added f projector. That projector was set by agreement with VASP, so a repeat in VASP isn't wholly independent. "}, "run_times": ["melt and quench of 2 cells with the learned potential PET-MAD, 64 runs (167 atoms): 2,082 to 5,155 s each on 4 vCPUs (AMD EPYC, Intel Xeon).", "r²SCAN relaxation in our DFT code, 128 runs (167 atoms): 120 to 1,335 s each on 16 vCPUs (AMD EPYC, Intel Xeon).", "HSE06 single point in our DFT code, 4 runs (167 atoms): 457 to 1,070 s each on 16 vCPUs (AMD EPYC, Intel Xeon)."]}